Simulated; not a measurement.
{"series": "recombinative desorption, as the cover of the other sites changes (reaction: Cl* + H* → HCl(g); crystal: Si; face: (001)-2×1; strain: strained by −1.5% in its plane; at neighbouring atoms of two dimers in one row (Si–Cl and Si–H))", "what_changes": "the cover of the other sites", "about": "These values are gathered from the members' own records, and the series may have further members that aren't given here. A pair of members is compared in the methods that have both. The methods disagree on it if two put it in opposite orders, each by more than any stated margin, and it's otherwise too close to tell if one is within that margin. Signs are counted likewise. A percentage is null where the mean size is within the margin. Agreement between methods doesn't show that they're right.", "quantities": [{"quantity": "the reaction energy, in eV", "methods_and_checks": ["Plane-wave PAW DFT on slabs in the DFT code, with no zero-point terms. A learned potential proposed the structures, r²SCAN+rVV10 converged them, and any other method is a single point on those. This sort of step missed our check against measurements. Against 6 measured barriers to the desorption of H₂ from Si, Ge and diamond, and of HCl and HBr from Ge, with zero-point terms added and the lowest of our mechanisms for each, r²SCAN+rVV10 was off by 0.33 eV on average (15% of their mean size), and too high in 4. On the same structures the error was 0.34 eV (15%) in HSE06-D3(BJ), 0.43 eV (19%) in rev-vdW-DF2, 0.49 eV (21%) in RPBE. Of 8 differences over 0.3 eV between those cases, r²SCAN+rVV10 had the right sign in 8, and was off by 0.63 eV (39%) on average. Most of the references rest on desorption peaks with an assumed prefactor, and are uncertain by about 15%. The largest misses, on diamond, are each for one mechanism. RPBE has no dispersion term, so can put a state that dispersion binds, as it does a large adsorbed molecule, far too high. The methods' agreement is therefore also counted without it."], "members": [{"member": "H", "r²SCAN+rVV10": 3.18, "HSE06-D3(BJ)": 3.18, "rev-vdW-DF2": 3.12, "RPBE": 2.76, "ωB97M-V": 3.54}, {"member": "none", "note": "Its own record lists a doubt.", "r²SCAN+rVV10": 2.72, "HSE06-D3(BJ)": 2.6, "rev-vdW-DF2": 2.27, "RPBE": 1.94}], "agreement": {"margin": 0.03, "all methods but RPBE": {"on_each_member's_sign": {"agree": 2, "disagree": 0}, "on_each_pair's_order": {"agree": 1, "disagree": 0}}, "all methods": {"on_each_member's_sign": {"agree": 2, "disagree": 0}, "on_each_pair's_order": {"agree": 1, "disagree": 0}}, "HSE06-D3(BJ) against r²SCAN+rVV10": {"on_each_member's_sign": {"agree": 2, "disagree": 0}, "on_each_pair's_order": {"agree": 1, "disagree": 0}, "mean_difference": -0.06, "mean_absolute_difference_as_percent_of_the_mean_size": 2.0, "mean_absolute_difference_in_changes_between_members_as_percent_of_their_mean_size": 26.1}, "rev-vdW-DF2 against r²SCAN+rVV10": {"on_each_member's_sign": {"agree": 2, "disagree": 0}, "on_each_pair's_order": {"agree": 1, "disagree": 0}, "mean_difference": -0.255, "mean_absolute_difference_as_percent_of_the_mean_size": 8.6, "mean_absolute_difference_in_changes_between_members_as_percent_of_their_mean_size": 84.8}, "RPBE against r²SCAN+rVV10": {"on_each_member's_sign": {"agree": 2, "disagree": 0}, "on_each_pair's_order": {"agree": 1, "disagree": 0}, "mean_difference": -0.6, "mean_absolute_difference_as_percent_of_the_mean_size": 20.3, "mean_absolute_difference_in_changes_between_members_as_percent_of_their_mean_size": 78.3}}}]}